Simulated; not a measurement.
{"formula": "AgVF6", "space_group": "C2/m", "property": "surface energy and band edges", "of": {"face": "(1 1 -1)", "termination": "F, with F at 0.81 Å and AgVF2 at 1.60 Å beneath it as cut"}, "method": {"name": "r²SCAN on a slab", "program": "dft"}, "notes": ["The cut breaks 6.8 Ag–F (2.37 Å) bonds per nm², for the two new faces together.", "The slab is bare and stoichiometric. A learned potential (PET-OMat) chose its cut and starting positions, from which r²SCAN relaxed it.", "The remaining notes are on the crystal's structure and ground state.", "r²SCAN puts Cu's and Ag's filled d levels too high, so such a compound's gap is typically 1 to 2 eV too narrow, and can close."], "caution": "Some of these results are doubtful; see the notes after them.", "structure": {"cell": {"a": 8.079, "b": 6.165, "c": 5.184, "beta": 116.81}, "sites": [["Ag", "2a", 0, 0, 0], ["V", "2d", 0, 0.5, 0.5], ["F", "4i", 0.271, 0, 0.4714], ["F", "8j", 0.0702, 0.2954, 0.7736]], "relaxed_in": "r²SCAN", "starting_structure": "a calculated one, made by putting other elements into a structure from the Materials Project or the Crystallography Open Database and relaxing it with the learned potential PET-OMat", "slab": {"atoms": 32, "thickness_A": 15.7, "surface_cell": {"a": 5.08, "b": 5.81, "gamma": 95.1}}}, "values": {"surface_energy_J_per_m2": null, "ionisation_energy_eV": null, "electron_affinity_eV": null}, "ground_state": {"method": "r²SCAN", "program": "dft", "energy_above_hull_meV_per_atom": 9, "magnetic_order": "none"}, "notes_on_the_results": {"notes": ["More than 3.5 Å below the face, neighbouring atoms move 0.6 Å against each other as the slab relaxes, so it may no longer be a piece of this crystal. So its figures are unreliable, and none is given as a value.", "The remaining notes are on the crystal's structure and ground state.", "The crystal's relaxation moved far from the starting structure.", "The crystal lies 9 meV per atom above another structure of this formula, one from Alexandria in space group R-3."], "on_the_method": {"known_error": "None applies, since it gives no value."}}, "run_times": {"this_property": ["The learned potential PET-OMat, first guess at the structure, which DFT may not use (8 atoms): 10 s on 4 vCPUs (AMD EPYC).", "The learned potential PET-OMat, screening and relaxations of candidate slabs, 3 runs (at most 128 atoms): from 86 s (1 face) to 10 min (13 faces) on 16 vCPUs (AMD EPYC), summing to 16 min.", "r²SCAN relaxation in a fixed cell, 3 runs (cell with vacuum): from 21 s (32 atoms, 12 k-points, 8 steps) to 38 s (56 atoms, 4 k-points, 9 steps) on 16 vCPUs (AMD EPYC), summing to 97 s.", "r²SCAN single point, 4 runs: from 8 s (8 atoms, 112 k-points) to 40 s (32 atoms, 16 k-points, cell with vacuum) on 4 vCPUs (AMD EPYC), summing to 66 s.", "r²SCAN single point, 2 runs (cell with vacuum): 13 s (32 atoms, 16 k-points) and 19 s (56 atoms, 9 k-points) on 16 vCPUs (AMD EPYC).", "r²SCAN single point with band energies, 2 runs (8 atoms, bands at 1 k-point): 6 s (60 k-points) and 7 s (147 k-points) on 4 vCPUs (AMD EPYC).", "HSE06 single point with band energies (8 atoms, 147 k-points, bands at 6 k-points): 15 s on 16 vCPUs (AMD EPYC).", "Together these used 5.0 vCPU-hours.", "These runs were for 3 cuts of its faces together."]}}